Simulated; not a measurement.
{"formula": "Ba2NpRuO6", "space_group": "Fm-3m", "property": "relaxed structure and formation energy", "method": {"name": "r²SCAN+U (U = 1 eV on Np)", "program": "dft", "known_error": "On 18 oxides and halides of Np and Pu in our tests, each left out of the fit of its elements' energies, it missed measured formation enthalpies by 0.04 eV per atom on average, but, partly against estimated enthalpies, it put some halides 0.05 to 0.27 too low."}, "notes": ["A learned potential took the relaxation's first steps, and DFT finished it. No distortion of lower symmetry was looked for, except any that an order of spins or orbitals brings, so the crystal may be unstable against one.", "The values with spin–orbit coupling rest on a further run, with no atom moved and the spins started along c. All the others leave it out.", "The hull is built from a list of measured and predicted phases of these elements, in the same method. Most of those were relaxed by a learned potential and then loosely by DFT, which in a few left the potential's cell as it was.", "The energies of the metals with a U, and of O₂, F₂ and Cl₂, each have a shift that is fitted to measured formation enthalpies.", "The states at the Fermi level are averaged over about 0.1 eV.", "The formation energy is relative to bcc Ba, Np's fitted energy, hcp Ru and O₂'s fitted energy.", "Our list of phases has no other structure of this formula, so none was compared.", "The moments on neptunium are the spins alone, without the orbital moment, which opposes the spin and is usually as large or larger. The real moments on neptunium, and their order, may be quite different, or they may vanish.", "Neptunium has no stable isotope, so this crystal is radioactive.", "The formation energy isn't corrected for spin–orbit coupling.", "The magnetic orders were compared without spin–orbit coupling, which is strong on Ru, and can change which is lowest.", "r²SCAN+U can choose the wrong magnetic order, or give one to a crystal that really has none."], "caution": "Some of these results are doubtful; see the notes after them.", "structure": {"cell": {"a": 8.399}, "sites": [["Ba", "8c", 0.25, 0.25, 0.25], ["Np", "4a", 0, 0, 0], ["Ru", "4b", 0.5, 0.5, 0.5], ["O", "24e", 0.2614, 0, 0]], "relaxed_in": "r²SCAN+U (U = 1 eV on Np)", "before_relaxation": {"source": "a calculated one from the Alexandria database", "space_group": "Fm-3m", "cell": {"a": 8.405}, "sites": [["Ba", "8c", 0.25, 0.25, 0.25], ["Np", "4a", 0, 0, 0], ["Ru", "4b", 0.5, 0.5, 0.5], ["O", "24e", 0.253, 0, 0]]}}, "values": {"formation_energy_eV_per_atom": -2.799, "energy_above_hull_meV_per_atom": 0, "band_gap_eV": 0.0, "states_at_fermi_level_per_eV_per_atom": 0.21, "unenhanced_sommerfeld_coefficient_mJ_per_K2_per_mol_of_atoms": 0.5, "density_g_per_cm3": 7.94, "volume_Å3_per_atom": 14.81, "magnetic_order": "ferrimagnetic", "kind_of_order_is_decided_in_this_method": true, "net_moment_μB_per_formula_unit": 1.0, "band_gap_with_spin_orbit_eV": 0.0, "states_at_fermi_level_with_spin_orbit_per_eV_per_atom": 0.21, "dimensions_of_bonding": 3, "is_polar": false, "nearest_neighbours_Å": {"Ru–O": 2.0, "Np–O": 2.2, "Ba–O": 2.97}, "neighbours": {"Ba": "12 O at 2.97 Å [BaO₁₂ cuboctahedron]", "Np": "6 O at 2.20 Å [NpO₆ octahedron]", "Ru": "6 O at 2.00 Å [RuO₆ octahedron]", "O": "1 Ru at 2.00 Å, 1 Np at 2.20 Å and 4 Ba at 2.97 Å"}, "shortest_distances_of_other_pairs_Å": {"Ba–Np": 3.64, "Ba–Ru": 3.64}, "lowest_mixture_of_other_formulas": [{"formula": "Ba2NpO5", "space_group": "C2/c", "share_of_atoms": 0.533, "formation_energy_eV_per_atom": -3.226, "structure_is_from": "Alexandria"}, {"formula": "BaRuO3", "space_group": "R-3m", "share_of_atoms": 0.333, "formation_energy_eV_per_atom": -2.131, "structure_is_from": "the Materials Project"}, {"formula": "NpO2", "space_group": "Fm-3m", "share_of_atoms": 0.1, "formation_energy_eV_per_atom": -3.662, "structure_is_from": "the Materials Project"}, {"formula": "Ru", "share_of_atoms": 0.033}], "energy_above_that_mixture_meV_per_atom": -2}, "notes_on_the_results": {"notes": ["Through its 12 O, Ba shares faces with 6 Ba, 4 Np and 4 Ru, and corners with 12 Ba. Through its 6 O, Np shares faces with 8 Ba, and corners with 6 Ru. Through its 6 O, Ru shares faces with 8 Ba, and corners with 6 Np.", "Occupations of the f shells' natural orbitals, out of 1 for each spin, with U = 1 eV on Np: Np, majority 0.95 × 3, 0.16 × 3, 0.00 and minority 0.12 × 3, 0.06 × 3, 0.00. These 5f orbitals are found without spin–orbit coupling, which would mix them, so the real states are combinations of them.", "The electrons with a U may settle in several states, and this is the lowest that a search found in this cell.", "It has no gap, as the valence and conduction bands overlap, by at least 0.64 eV.", "With spin–orbit coupling it has no gap, as the valence and conduction bands, of both spins together, overlap by at least 0.64 eV. Without it there is none, as they overlap by at least 0.64 eV. The two overlaps come from different k-points, so a change in them needn't all be the coupling's.", "The crystal comes out as a metal with its U, which suits insulators: a U favours moments, and an order of charges or orbitals that would open a gap can be missed."]}, "run_times": {"relaxation_and_ground_state": ["The learned potential PET-OMat, first guess at the structure, which DFT may not use (10 atoms): 7 s on 4 vCPUs (Intel Xeon).", "r²SCAN+U single point, 14 runs: from 11 s (10 atoms, 5×5×5 k-mesh, spin-polarised, light settings) to 2.1 min (40 atoms, 32 k-points, spin-polarised, light settings) on 4 vCPUs (Intel Xeon), summing to 8.4 min.", "r²SCAN+U single point, 4 runs (spin-polarised): from 49 s (20 atoms, 294 k-points) to 1.7 min (40 atoms, 256 k-points) on 16 vCPUs (Intel Xeon), summing to 5.0 min.", "r²SCAN+U search for the lowest filling of the orbitals, 2 runs (10 atoms, 16 k-points, spin-polarised, light settings): 10 to 13 s each on 4 vCPUs (Intel Xeon).", "r²SCAN+U relaxation, 6 runs (spin-polarised): from 38 s (10 atoms, 7×7×7 k-mesh, 6 steps) to 5.9 min (20 atoms, 196 k-points, 8 steps) on 16 vCPUs (Intel Xeon), summing to 21 min.", "r²SCAN+U relaxation (10 atoms, 7×7×7 k-mesh, 6 steps): 42 s on 4 vCPUs (Intel Xeon).", "r²SCAN+U single point with band energies, 2 runs (10 atoms, 9×9×9 k-mesh, spin-polarised): 15 s (bands at 68 k-points) and 23 s (bands at 177 k-points) on 16 vCPUs (Intel Xeon).", "r²SCAN+U single point with band energies, 2 runs (10 atoms, 9×9×9 k-mesh, spin-polarised): 32 s (bands at 21 k-points) and 52 s (bands at 15 k-points) on 4 vCPUs (Intel Xeon).", "r²SCAN+U single point with density of states (10 atoms, 5×5×5 k-mesh, 10×10×10 k-mesh for the density of states, spin-polarised): 38 s on 4 vCPUs (Intel Xeon).", "r²SCAN+U+SOC single point with density of states (10 atoms, 5×5×5 k-mesh, 10×10×10 k-mesh for the density of states): 84 s on 16 vCPUs (Intel Xeon).", "r²SCAN+U+SOC single point with band energies (10 atoms, 5×5×5 k-mesh, bands at 13 k-points): 2.8 min on 4 vCPUs (Intel Xeon).", "Together these used 8.5 vCPU-hours."]}}